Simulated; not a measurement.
{"formula": "CaY2Se4", "space_group": "P2/m", "property": "effective masses", "method": {"name": "r²SCAN+rVV10 without spin–orbit coupling or phonons, as the bare bands' conductivity masses, averaged over each edge's carriers at 300 K", "program": "The DFT code and BoltzTraP2 26.3.1", "known_error": "In our tests against HSE06 with spin–orbit coupling, r²SCAN's mean masses were 8% off for the electrons of 12 semiconductors and 13% off for the holes of nine, which were mostly too light."}, "notes": ["A carrier's mass is the harmonic mean over directions.", "The distance to the next band is the least at one k-point, among the states within 0.1 eV of the edge.", "The remaining notes are on the crystal's structure and ground state.", "The gap in r²SCAN+rVV10 is typically 20 to 30% too narrow, by our tests."], "caution": "The crystal's structure or ground state is in some doubt; see the notes after the results.", "values": {"electron_mass_mₑ": 0.44, "electron_masses_by_direction_mₑ": {"along b": 0.29, "along [101]": 0.33, "along [10−1]": 2.9}, "electron_density_of_states_mass_mₑ": 0.63, "effective_density_of_conduction_states_at_300_K_per_cm3": 1.3e+19, "conduction_bottom_at": "Γ", "distance_to_the_next_conduction_band_eV": 1.43, "hole_mass_mₑ": 0.99, "hole_masses_by_direction_mₑ": {"at 14° from [101]": 0.65, "at 13° from [10−1]": 1.1, "along b": 1.8}, "hole_density_of_states_mass_mₑ": 1.1, "effective_density_of_valence_states_at_300_K_per_cm3": 3.1e+19, "valence_top_at": "Γ", "distance_to_the_next_valence_band_eV": 0.01}, "structure": {"cell": {"a": 7.016, "b": 4.116, "c": 7.132, "beta": 108.1}, "sites": [["Ca", "1a", 0, 0, 0], ["Y", "1f", 0, 0.5, 0.5], ["Y", "1g", 0.5, 0, 0.5], ["Se", "2m", 0.2419, 0, 0.7342], ["Se", "2n", 0.258, 0.5, 0.2563]], "relaxed_in": "r²SCAN+rVV10", "starting_structure": "a calculated one, made by putting other elements into a structure from the Materials Project or the Crystallography Open Database and relaxing it with the learned potential PET-OMat"}, "ground_state": {"method": "r²SCAN+rVV10", "program": "dft", "energy_above_hull_meV_per_atom": 17, "magnetic_order": "none"}, "notes_on_the_results": {"notes": ["The remaining notes are on the crystal's structure and ground state.", "The crystal lies 17 meV per atom above another structure of this formula, one built by analogy with a form of CaY₂S₄, in space group Pnma."]}, "run_times": {"this_property": ["r²SCAN+rVV10 single point with band energies (7 atoms, 54 k-points, bands at 78 k-points): 15 s on 4 vCPUs (AMD EPYC).", "r²SCAN+rVV10 single point with band energies, 4 runs (7 atoms, 54 k-points): from 7 s (bands at 288 k-points) to 10 s (bands at 262 k-points) on 16 vCPUs (AMD EPYC), summing to 34 s.", "BoltzTraP2, band interpolation and Boltzmann transport (7 atoms, 5 bands, 596 irreducible k-points): 6 s on 4 vCPUs (AMD EPYC).", "Together these used 10 vCPU-minutes."]}}